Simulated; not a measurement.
{"formula": "GdCu2InO4", "space_group": "P-3m1", "property": "Bader charges", "method": {"name": "r²SCAN, with Bader's analysis of the density", "program": "our DFT code", "known_error": "In our tests on over 100 crystals, our DFT code's and VASP's mean charges of an element differed by 0.01 e in the median, and by about 0.3 e at most, in perchlorates, where our DFT code's match a calculation with all the electrons."}, "notes": ["Sites are numbered by element in the order of the structure's list, and are given only where an element's atoms differ by 0.05 e or more.", "A Bader charge is not an oxidation state: in a salt it's usually smaller, and in an alloy it also counts how the atoms share the space.", "Our own script averages the atoms' charges, and gives any maximum of the density on a bond between two like atoms of a non-metal or metalloid to those atoms.", "The remaining notes are on the crystal's structure and ground state.", "r²SCAN binds monovalent Cu in oxides too weakly against divalent Cu and the metal, by about 0.1 eV for each Cu atom in our test against measurement. So it makes Cu₂O unstable against CuO and Cu, though the real one is stable.", "The gap of an oxide of Zn, Cd, In or tetravalent Sn in r²SCAN is often half the real one.", "r²SCAN can choose the wrong magnetic order, or give one to a crystal that really has none."], "values": {"mean_charges_e": {"Gd": 2.11, "Cu": 0.56, "In": 1.94, "O": -1.3}, "charges_of_unlike_sites_e": {"O1": -1.34, "O2": -1.25}, "mean_basin_volumes_Å3": {"Gd": 14.3, "Cu": 18.7, "In": 12.8, "O": 13.7}}, "structure": {"cell": {"a": 3.47, "c": 11.423}, "sites": [["Gd", "1a", 0, 0, 0], ["Cu", "2d", "1/3", "2/3", 0.2548], ["In", "1b", 0, 0, 0.5], ["O", "2d", "1/3", "2/3", 0.0966], ["O", "2d", "1/3", "2/3", 0.4142]], "relaxed_in": "r²SCAN", "starting_structure": "a calculated one from the Open Quantum Materials Database"}, "ground_state": {"method": "r²SCAN", "program": "our DFT code", "energy_above_hull_meV_per_atom": 58, "magnetic_order": "antiferromagnetic"}, "run_times": {"this_property": ["Our DFT code, r²SCAN single point with Bader charges (16 atoms, 288 k-points, spin-polarised): 82 s on 16 vCPUs (Intel Xeon)."]}}